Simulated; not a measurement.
{"property": "formation energy and charge levels of a defect in a 2D semiconductor or insulator", "host": "monolayer WSe₂ (2H)", "formula": "WSe2", "defect": "S on a site of Se beside S on a site of Se across the layer", "symbol": "S_Se–S_Se(across)", "series": ["Atoms on a site of Se, beside another of the same across the layer, in monolayer WSe₂, with what is put in changing", "Monolayers with S on the site of an anion beside S on the site of an anion across the layer, with the host changing"], "method": "Plane-wave PAW DFT in our DFT code, on a free-standing monolayer that repeats only in its plane, with no symmetry and no vibrations. r²SCAN+rVV10 made 52 rough relaxations in a cell of 48 sites at one k-point, from different sites, remade bonds, random moves and net spins, and from the lowest neutral shapes among 120 relaxations in a learned potential. The search had no starts from the learned potential PET-MAD. In 3,051 other cases its starts gave a neutral form over 0.1 eV (4% of a typical gap) below the other first starts' in 1.0%, and such a form of another defect in 2.4%. That test covered only neutral states. r²SCAN+rVV10 relaxed the lowest few at each charge in the main cell of 108 sites at Γ, and HSE06, which has no dispersion here, relaxed the lowest few of those, and each charge's shape at the next. r²SCAN+rVV10 also tried HSE06's lowest. rev-vdW-DF2 relaxed only r²SCAN+rVV10's lowest, or failing that HSE06's. Each of these three functionals has its own lattice, which is held. Forces were brought under 0.025 eV/Å. The charges from −2 to +2 were tried. The screened hybrid is a single point on HSE06's structure. It is r²SCAN with a share of exact exchange that follows the sheet's calculated screening, from 6% at short range to 100% at long range. Spin–orbit coupling is only in the values that name it, which are single points with any moment along the normal. Each listed charge's lowest state in the main cell was tested by our DFT code's search for lower electronic states. A charged cell is corrected to a lone defect by our own form of the dielectric-slab correction (after Komsa and others, Phys. Rev. X 4, 031044), with r²SCAN+rVV10's static polarisabilities and the far atoms' potentials.", "lab_check_and_known_error": "This kind missed its lab check for levels, sites and ionisation energies, and passed it for the type of doping. The levels were measured by tunnelling in Mo and W dichalcogenides on substrates, while these sheets are free, and are themselves uncertain by 0.1 to 0.35 eV. With spin–orbit shifts added, HSE06's one-electron levels missed 21 measured depths by 0.30 eV on average (14% of the gap, against a mark of 10%), mostly by being shallower, and ordered 87% of clearly different pairs rightly. Its charge transition levels missed 12 by 0.29 eV (15%), the screened hybrid's by 0.27 (14%), and both ordered only 55% rightly. HSE06 had the measured type of doping in 24 of 26 cases, and the site, shape or spin in 10 of 14, some of them measured on thicker crystals, and two hosts' ionisation energies missed by 3% on average. Before doubtful measurements were set aside those were 25 of 29, 10 of 15 and, for three hosts, 6%. No formation energy was checked against a measurement. In r²SCAN+rVV10, and mostly in Mo and W dichalcogenides, a cell about twice as large moved formation energies and levels by 0.02 eV on average (under 1% of the mean energy or gap), though a shallow carrier's can move by 0.2. In that functional VASP repeated 49 formation energies to 0.02 eV on average (0.7% of their mean size), and 99 levels to under 0.01 eV (0.3% of the gap). In 59 cases from across this kind, a search with three times the starts found an HSE06 state that was over 0.1 eV lower (4% of a typical gap) at 10 of 195 charges, by up to 0.85 eV, though at none in a Mo or W dichalcogenide.", "definitions": "A defect counts as named while its guests stay near their sites and no other atom leaves its own by most of a bond. Other defects of the same atoms, such as swaps, weren't searched in full. Charge transition levels are thermodynamic, between the lowest shapes and spins found at each charge, and include the weakly screened energy of charging a sheet in vacuum. Of the band gaps, only the screened hybrid's and G₀W₀'s have that energy too, so a level just beyond another method's edge (a negative depth) can be inside a free sheet's gap. The screened hybrid's depths can be a few tenths of an eV too large, as its gap is mostly wider than G₀W₀'s and lacks spin–orbit coupling. A substrate or a dielectric would narrow the gap, and make donors and acceptors shallower. A carrier spreads over the cell if its mean weight on the outer half of the atoms is over 60% of that on all. A charge that is only such a carrier isn't counted, and a method that doesn't hold a charge has no value for its levels. A defect that is positive at mid-gap acts as a donor, and one that is negative as an acceptor, while a neutral one may still be a deep trap. There two charges are given where a level lies within 0.1 eV, and a neutral defect's spread carrier counts as given up. The screening length is 2π times the in-plane polarisability. One-electron levels are Kohn–Sham eigenvalues above that method's valence band, aligned by the far atoms with no charge correction. They're among the ten bands on either side of the last filled one, less those that spread over the cell. Without spin or spin–orbit coupling each holds two electrons. HSE06's solid reservoirs have r²SCAN+rVV10's cells, which are scaled to its own minimum unless they hold layers, chains or molecules. In a limit that is rich in one of the host's elements, the monolayer sets the other's, and no further compound is considered. A method in which the monolayer is unstable against its elements has no such limits. Heights count from the bent sheet, and nearest atoms are in Å from the defect's middle, with z along the normal. Moments are Hirshfeld's. A small v is a vacancy.", "notes": ["At the charge +2, r²SCAN+rVV10 didn't hold a further hole at the defect.", "At the charge +1, r²SCAN+rVV10 didn't hold a further hole at the defect.", "At the charge -1, r²SCAN+rVV10 didn't hold a further electron at the defect.", "At the charge -2, r²SCAN+rVV10 didn't hold a further electron at the defect."], "host_values": {"lattice_constants_Å": {"HSE06": [3.287], "r²SCAN+rVV10": [3.299], "rev-vdW-DF2": [3.304]}, "bonds_in_HSE06_Å": {"W–Se": [2.52]}, "band_gap_eV": {"HSE06": 2.08, "screened hybrid": 2.58, "r²SCAN+rVV10": 1.7, "rev-vdW-DF2": 1.6, "r²SCAN+rVV10 with spin–orbit coupling": 1.41, "G₀W₀ from r²SCAN, on HSE06's structure": 2.35}, "valence_band_from_the_vacuum_eV": {"HSE06": -5.47, "screened hybrid": -5.77, "r²SCAN+rVV10": -5.34, "rev-vdW-DF2": -5.31, "r²SCAN+rVV10 with spin–orbit coupling": -5.09}, "static_screening_length_in_r²SCAN+rVV10_Å": 44.1, "formation_energy_eV_per_formula_unit": {"HSE06": -1.94, "r²SCAN+rVV10": -1.62, "rev-vdW-DF2": -1.48}}, "formation_energy_when_neutral_eV": {"from α-S and solid Se (P3_121)": {"HSE06": -0.78, "r²SCAN+rVV10": -0.91, "rev-vdW-DF2": -1.0}, "on the two limits": "They are lower bounds, since a guest's own compounds with the host's elements may form first, which can raise them by several eV.", "W-rich, with S from α-S": {"HSE06": -2.72, "r²SCAN+rVV10": -2.53, "rev-vdW-DF2": -2.48}, "Se-rich, with S from α-S": {"HSE06": -0.78, "r²SCAN+rVV10": -0.91, "rev-vdW-DF2": -1.0}}, "energy_to_part_it_into_its_two_neutral_defects_eV": {"HSE06": -0.01, "r²SCAN+rVV10": -0.01, "rev-vdW-DF2": -0.01}, "charge_with_the_Fermi_level_at_mid_gap": {"HSE06": "0", "screened hybrid": "0", "r²SCAN+rVV10": "0", "rev-vdW-DF2": "0"}, "charges_stable_within_the_gap": {"HSE06": [0], "screened hybrid": [0]}, "charge_transition_levels": [], "agreement_of_the_methods": "HSE06, r²SCAN+rVV10 and rev-vdW-DF2 agree on the sign of the formation energy from the elements, and span 0.22 eV, or 22% of the largest. HSE06, screened hybrid, r²SCAN+rVV10 and rev-vdW-DF2 agree on its charge at mid-gap.", "states": [{"charge": 0, "method": "HSE06", "net_spin_μB": 0, "structure": "One S lies 0.13 Å inwards from a site of Se, with 3 W at 2.40 Å. One S lies 0.12 Å inwards from a site of Se, with 3 W at 2.40 Å. The two sites are 3.32 Å apart, one above the other. The S and the other S are 3.07 Å apart.", "Bader_charges_e": ["S -0.78", "S -0.78"], "one_electron_levels_in_the_gap_eV": {"HSE06": [], "r²SCAN+rVV10 with spin–orbit coupling": []}, "nearest_atoms": ["S 0.00 0.00 1.53", "S 0.00 0.00 -1.54", "W 0.00 -1.85 -0.01", "W -1.60 0.92 0.00", "W 1.60 0.92 0.00", "Se -1.63 2.83 1.66", "Se 1.63 -2.83 1.66", "Se 3.26 0.00 1.66", "Se 1.63 2.83 1.66", "Se 1.63 -2.83 -1.66", "Se -3.26 0.00 1.66", "Se -3.26 0.00 -1.66", "Se -1.63 -2.83 1.66", "Se -1.63 -2.83 -1.67", "Se 3.27 0.00 -1.66", "Se 1.63 2.83 -1.66", "Se -1.63 2.83 -1.66"]}], "run_times": ["r²SCAN+rVV10 single point in our DFT code (48 atoms): 18 s on 4 vCPUs (AMD EPYC).", "r²SCAN+rVV10 rough relaxations of the search, up to eight in turn, in our DFT code, 14 runs (48 atoms): 51 to 1,265 s each on 4 vCPUs (AMD EPYC 9755).", "relaxations with a learned potential, and not DFT (48 atoms): 2 s on one shared H100.", "r²SCAN+rVV10 single point in our DFT code, 3 runs (108 atoms): 36 to 100 s each on 16 vCPUs (AMD EPYC, AMD EPYC 9755).", "r²SCAN+rVV10 relaxation in our DFT code, 7 runs (108 atoms): 101 to 515 s each on 16 vCPUs (AMD EPYC 9755, Intel Xeon 6975P-C).", "HSE06 single point in our DFT code (108 atoms): 14 s on one H200.", "HSE06 relaxation in our DFT code (108 atoms): 13 s on one H100.", "HSE06 search for a lower electronic state in our DFT code (108 atoms): 48 s on one H100.", "r²SCAN+rVV10 search for a lower electronic state in our DFT code (108 atoms): 693 s on 16 vCPUs (AMD EPYC 9755).", "screened hybrid single point in our DFT code (108 atoms): 24 s on one H100.", "screened hybrid single point with a search for a lower electronic state in our DFT code (108 atoms): 45 s on one H100.", "rev-vdW-DF2 single point in our DFT code (108 atoms): 27 s on 16 vCPUs (AMD EPYC).", "rev-vdW-DF2 relaxation with a search for a lower electronic state in our DFT code (108 atoms): 97 s on 16 vCPUs (AMD EPYC 9755).", "r²SCAN+rVV10 spin–orbit single point in our DFT code (108 atoms): 14 s on one H100.", "r²SCAN+rVV10 spin–orbit single point with a search for a lower electronic state in our DFT code (108 atoms): 22 s on one H100."]}